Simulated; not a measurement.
{"formula": "BaFe12O19", "space_group": "P6_3/mmc", "property": "relaxed structure and ground state", "method": {"name": "r²SCAN+D3", "program": "dft", "in_general": "The crystal is relaxed with density functional theory in a plane-wave PAW code, using r²SCAN+D3, with spin. That is r²SCAN, a meta-GGA functional, with the D3(BJ) correction for dispersion forces. DFT starts from a learned potential's guess (PET-MAD or PET-OMat) where that lies near the starting structure, and from the starting structure too where the guess goes far. A few collinear magnetic orders are tried wherever a moment survives, and the relaxation keeps the starting symmetry unless such an order lowers it. All this is at 0 K, for perfectly ordered crystals, without zero-point energy, spin–orbit coupling or a Hubbard U. D3 adds an attraction between pairs of atoms, whose strength goes by their elements and their numbers of neighbours. It is used with Becke–Johnson damping and without its three-body term. D4 has one, but its pair terms differ too, since they depend on charges and have other fitted numbers. In the binding between layers, chains or molecules, that difference outweighed the triples in about half of 38 crystals that we compared. For some elements the pairs' strength can change abruptly with the number of neighbours, which put steps of up to 75 meV per atom in the energies of their measured crystals as we scaled the cells. Such steps turned up with Cr, Mn, Fe, Co, Ni, Ge, Mo, Tc, Ru, Pd, In, Sn, W, Re, Tl and Pb, though seldom with some of them."}, "notes": ["The dispersion term of r²SCAN+D3 can change abruptly with an atom's number of neighbours. As we scaled measured crystals' cells, this put steps of up to 43 meV per atom in the energies of some with Fe. We didn't check this crystal or its elements' references for such a step. One could make its cell and energy wrong."], "caution": "Some of these results are doubtful; see the notes after them.", "values": {"volume_Å3_per_atom": 10.71, "density_g_per_cm3": 5.38, "formation_energy_eV_per_atom": -1.811, "band_gap_eV": 0.85, "least_direct_gap_eV": 1.25, "magnetic_order": "ferrimagnetic", "net_spin_moment_μB_per_formula_unit": 20.0, "largest_atomic_spin_moment_μB": 3.82}, "structure": {"cell": {"a": 5.86, "c": 23.05}, "sites": [["Ba", "2c", "1/3", "2/3", 0.25], ["Fe", "2a", 0, 0, 0], ["Fe", "2b", 0, 0, 0.25], ["Fe", "4f", "1/3", "2/3", 0.5269], ["Fe", "4f", "1/3", "2/3", 0.6903], ["Fe", "12k", 0.1687, 0.3374, 0.1083], ["O", "4e", 0, 0, 0.1518], ["O", "4f", "1/3", "2/3", 0.0549], ["O", "6h", 0.818, 0.636, 0.25], ["O", "12k", 0.1573, 0.3146, 0.552], ["O", "12k", 0.4988, -0.0024, 0.1497]], "relaxed_in": "r²SCAN+D3", "starting_structure": "a measured one from the Crystallography Open Database", "before_relaxation": {"space_group": "P6_3/mmc", "cell": {"a": 5.865, "c": 23.099}, "sites": [["Ba", "2c", "1/3", "2/3", 0.25], ["Fe", "2a", 0, 0, 0], ["Fe", "2b", 0, 0, 0.25], ["Fe", "4f", "1/3", "2/3", 0.528], ["Fe", "4f", "1/3", "2/3", 0.6897], ["Fe", "12k", 0.1666, 0.3332, 0.1083], ["O", "4e", 0, 0, 0.1519], ["O", "4f", "1/3", "2/3", 0.0555], ["O", "6h", 0.812, 0.624, 0.25], ["O", "12k", 0.159, 0.318, 0.5523], ["O", "12k", 0.5, 0, 0.1493]]}}, "measured": ["Measured at an unlisted temperature: a = 5.865 Å and c = 23.099 Å (Collomb et al., Journal of Magnetism and Magnetic Materials, 1986; COD 1008328). The relaxed volume is 0.4% smaller. In the measured cell, the relaxed fractional coordinates put every atom within 0.07 Å of its measured place."], "notes_on_the_results": {"notes": ["Relaxed BaFe₁₂O₁₉: space group P6_3/mmc, 64 atoms in the primitive cell, 10.71 Å³ per atom, 5.38 g/cm³", "Neighbours: Ba has 12 O (6 at 2.86 and 6 at 2.93 Å) [BaO₁₂ anticuboctahedron]. Fe1, Fe4 and Fe5 have 6 O at 1.93 to 2.11 Å [FeO₆ octahedron, angles 80 to 99°]. Fe2 has 5 O (3 at 1.85 and 2 at 2.26 Å) [distorted FeO₅ trigonal bipyramid]. Fe3 has 4 O (3 at 1.88 and 1 at 1.89 Å) [FeO₄ tetrahedron]. O1 has 4 Fe (3 at 1.98 and 1 at 2.26 Å). O2 and O4 have 4 Fe at 1.88 to 2.11 Å. O3 has 3 Fe (1 at 1.85 and 2 at 2.06 Å) and 2 Ba at 2.93 Å. O5 has 3 Fe (2 at 1.93 and 1 at 1.94 Å) and 1 Ba at 2.86 Å. The shortest Fe–Fe distance is 2.75 Å and Ba–Fe 3.38 Å.", "Formation energy: −1.811 eV per atom, from bcc Ba (space group Im-3m), ferromagnetic bcc Fe (space group Im-3m) and O₂ molecules.", "D3's coefficients for Fe aren't steady in this crystal. As its lengths go from 85% to 102%, their change moves D3's energy by 9.1 meV per atom, by the program s-dftd3. In our tests of HSE06+D3, crystals in which it moved by over 8 meV per atom typically came out 2% larger in volume than in r²SCAN+rVV10, and others 3% smaller. So this cell and its energy may be false.", "Magnetism: ferrimagnetic, with a net moment of 20.00 μB per formula unit (μ₀M = 0.680 T). Spins are parallel out to 3.03 Å, and opposed in all of the Fe1–Fe3 pairs at 3.44 Å and in all of the Fe3–Fe5 pairs at 3.48 Å. The moments within atomic spheres, whose radii are about 0.4 of each atom's shortest bond and so grow with it, are Fe1 3.82, Fe2 3.55, Fe3 −3.54, Fe4 −3.67, Fe5 3.76, O1 0.42, O2 0.11, O3 0.05, O4 0.10, O5 0.20 μB.", "This is the lowest state found from 89 collinear starts. On the structure relaxed from parallel spins, rougher runs with fewer k-points give the states these energies in meV per Fe, by the share of pairs that are opposed: this order (none of Fe4–Fe4 at 2.77 Å, none of Fe5–Fe5 at 2.94 Å, all of Fe1–Fe3 at 3.49 Å, all of Fe4–Fe5 at 3.52 Å, all of Fe2–Fe4 at 3.70 Å and none of Fe5–Fe5 at 5.33 Å), −331; all of Fe4–Fe4 at 2.77 Å, none of Fe5–Fe5 at 2.94 Å, all of Fe1–Fe3 at 3.49 Å, all of Fe4–Fe5 at 3.52 Å, half of Fe2–Fe4 at 3.70 Å and none of Fe5–Fe5 at 5.33 Å, −309; none of Fe4–Fe4 at 2.77 Å, none of Fe5–Fe5 at 2.94 Å, all of Fe1–Fe3 at 3.49 Å, all of Fe4–Fe5 at 3.52 Å, none of Fe2–Fe4 at 3.70 Å and none of Fe5–Fe5 at 5.33 Å, −291; parallel, 0. With each relaxed and with the full k-points, this state lies 354 meV per Fe below parallel spins. The list leaves out further states, from −288 up.", "Band gap (r²SCAN+D3): 0.85 eV, from the top of the valence bands at a point near k = (0.05, 0, 0) in the majority spin to the bottom of the conduction bands at Γ in the other. At their nearest, the two edges' k-points lie 0.06 Å⁻¹ apart. The least direct gap within one spin is 1.25 eV, at Γ. Here k is in the reciprocal axes of the conventional cell."], "on_the_method": {"caveats": ["D3's coefficients for Fe aren't steady in this crystal. As its lengths go from 85% to 102%, their change moves D3's energy by 9.1 meV per atom, by the program s-dftd3. In our tests of HSE06+D3, crystals in which it moved by over 8 meV per atom typically came out 2% larger in volume than in r²SCAN+rVV10, and others 3% smaller. So this cell and its energy may be false.", "D3's coefficients change steeply with this crystal's size, which may have given it a false cell, energy, modulus or magnetic order."]}}, "run_times": {"this_calculation": ["The learned potential PET-OMat, first guess at the structure, which DFT may not use (64 atoms): 13 s on 4 vCPUs (Intel Xeon).", "r²SCAN+D3 single point, 93 runs: from 13 s (64 atoms, 50 k-points, light settings) to 3.2 min (64 atoms, 50 k-points, spin-polarised, light settings) on 16 vCPUs, summing to 95 min.", "r²SCAN+D3 relaxation, 3 runs (64 atoms, 50 k-points, spin-polarised): from 57 s (5 steps) to 3.6 min (8 steps) on 16 vCPUs, summing to 6.7 min.", "r²SCAN+D3 single point with band energies, 3 runs (64 atoms, 98 k-points, spin-polarised): from 71 s (bands at 14 k-points) to 1.8 min (bands at 3 k-points) on 16 vCPUs, summing to 4.5 min.", "s-dftd3, D3 dispersion energies at several volumes (64 atoms): 2 s on 4 vCPUs (AMD EPYC).", "Together these used 28 vCPU-hours."]}}